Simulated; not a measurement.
{"formula": "Ti6WFe5", "space_group": "Immm", "property": "relaxed structure and formation energy", "method": {"name": "r²SCAN", "program": "dft", "known_error": "On magnetic metals in our tests, it missed measured formation enthalpies by 0.08 eV per atom and volumes by 2% on average. Its competing phases and elements may have used any of our builds. Put on one zero, their energies agreed within 0.13 meV per atom in nine of ten, but about one magnetic run in fifty ended in another state."}, "notes": ["A learned potential took the relaxation's first steps, and DFT finished it. No distortion of lower symmetry was looked for, except any that an order of spins or orbitals brings, so the crystal may be unstable against one.", "The values with spin–orbit coupling rest on a further run, with no atom moved and the spins started along c. All the others leave it out.", "The hull is built from a list of measured and predicted phases of these elements, in the same method. Most of those were relaxed by a learned potential and then loosely by DFT, which in a few left the potential's cell as it was.", "In our tests the cohesive energies of 22 transition metals missed by 0.4 eV per atom on average, and a compound carries its elements' errors in proportion.", "The states at the Fermi level are averaged over about 0.1 eV.", "A label such as Ti1 counts that element's sites, in the structure's order.", "The formation energy is relative to ω-Ti (lower in r²SCAN than its usual form), bcc W and ferromagnetic bcc Fe.", "Our list of phases has no other structure of this formula, so none was compared.", "r²SCAN puts the magnetic metals Cr, Fe and Co too low in energy beside many of their compounds, so one that has been made can seem unstable, most of all where that element is among its competing phases. In our tests, the formation energies of CoSb, Co₂P, Zr₂Co, HfCo₂, FeGe, FeSi and Cr₃Si lay about 0.1 to 0.2 eV per atom above measured ones, but those of Pt's alloys with Cr or Fe (CrPt₃, FePt, FePt₃ and Fe₃Pt) lay about as far below.", "r²SCAN can give a metal moments that are too large, or that the real one lacks, and can choose the wrong order."], "values": {"formation_energy_eV_per_atom": -0.121, "energy_above_hull_meV_per_atom": 78, "cohesive_energy_eV_per_atom": 5.07, "band_gap_eV": 0.0, "states_at_fermi_level_per_eV_per_atom": 0.73, "unenhanced_sommerfeld_coefficient_mJ_per_K2_per_mol_of_atoms": 1.71, "density_g_per_cm3": 7.46, "volume_Å3_per_atom": 13.92, "magnetic_order": "ferrimagnetic", "kind_of_order_is_decided_in_this_method": true, "net_moment_μB_per_formula_unit": 3.11, "formation_energy_with_spin_orbit_eV_per_atom": -0.119, "band_gap_with_spin_orbit_eV": 0.0, "states_at_fermi_level_with_spin_orbit_per_eV_per_atom": 0.71, "dimensions_of_bonding": 3, "is_polar": false, "nearest_neighbours_Å": {"Ti–Fe": 2.58, "Ti–W": 2.66}, "neighbours": {"Ti1": "6 Fe (4 at 2.61 and 2 at 2.63 Å), 2 W at 2.66 Å and 6 Ti (1 at 2.96, 4 at 3.05 and 1 at 3.13 Å)", "Ti2": "7 Fe at 2.58 to 2.65 Å, 1 W at 2.66 Å and 6 Ti at 2.98 to 3.09 Å", "W": "8 Ti at 2.66 Å and 6 Fe (4 at 3.01 and 2 at 3.04 Å)", "Fe1": "8 Ti (4 at 2.61 and 4 at 2.63 Å), 4 Fe at 3.04 Å and 2 W at 3.04 Å", "Fe2": "8 Ti (2 at 2.58, 2 at 2.63 and 4 at 2.65 Å), 2 W at 3.01 Å and 4 Fe (2 at 3.02 and 2 at 3.04 Å)", "Fe3": "8 Ti (2 at 2.58, 2 at 2.61 and 4 at 2.62 Å) and 6 Fe (2 at 3.02 and 4 at 3.04 Å)"}, "lowest_mixture_of_other_formulas": [{"formula": "TiFe", "space_group": "Pm-3m", "share_of_atoms": 0.833, "formation_energy_eV_per_atom": -0.228, "structure_is_from": "the Materials Project"}, {"formula": "TiW4", "space_group": "R-3m", "share_of_atoms": 0.104, "formation_energy_eV_per_atom": -0.085, "structure_is_from": "our own calculations"}, {"formula": "Ti", "share_of_atoms": 0.062}], "energy_above_that_mixture_meV_per_atom": 78}, "structure": {"cell": {"a": 4.303, "b": 6.088, "c": 12.752}, "sites": [["Ti", "4g", 0, 0.2573, 0], ["Ti", "8l", 0, 0.2458, 0.3306], ["W", "2b", 0, 0.5, 0.5], ["Fe", "2c", 0.5, 0.5, 0], ["Fe", "4i", 0, 0, 0.1656], ["Fe", "4j", 0.5, 0, 0.3317]], "relaxed_in": "r²SCAN", "before_relaxation": {"source": "a guess, made by putting other elements into a known structure and scaling its cell", "space_group": "Immm", "cell": {"a": 4.223, "b": 5.968, "c": 12.669}, "sites": [["Ti", "4g", 0, 0.25, 0], ["Ti", "8l", 0, 0.2502, 0.3334], ["W", "2b", 0, 0.5, 0.5], ["Fe", "2c", 0.5, 0.5, 0], ["Fe", "4i", 0, 0, 0.1678], ["Fe", "4j", 0.5, 0, 0.3334]]}}, "run_times": {"relaxation_and_ground_state": ["The learned potential PET-OMat, first guess at the structure, which DFT may not use (12 atoms): 11 s on 4 vCPUs (AMD EPYC).", "r²SCAN single point, 36 runs (12 atoms): from 13 s (192 k-points, light settings) to 63 s (200 k-points, spin-polarised, light settings) on 4 vCPUs, summing to 22 min.", "r²SCAN single point, 36 runs (spin-polarised): from 12 s (12 atoms, 192 k-points, light settings) to 1.8 min (24 atoms, 120 k-points, light settings) on 16 vCPUs (AMD EPYC), summing to 16 min.", "r²SCAN relaxation, 7 runs: from 14 s (12 atoms, 240 k-points, 6 steps) to 3.1 min (24 atoms, 135 k-points, spin-polarised, 7 steps) on 16 vCPUs (AMD EPYC), summing to 6.7 min.", "r²SCAN single point, 5 runs (24 atoms, 120 k-points, spin-polarised, light settings): 1.8 to 10 min each on 16 vCPUs (AMD EPYC), summing to 26 min.", "r²SCAN single point (12 atoms, 200 k-points, spin-polarised, light settings): 53 s on 4 vCPUs (AMD EPYC).", "r²SCAN relaxation (24 atoms, 135 k-points, spin-polarised, 9 steps): 8.7 min on 16 vCPUs (AMD EPYC).", "r²SCAN single point with band energies (12 atoms, 540 k-points, bands at 210 k-points, spin-polarised): 38 s on 16 vCPUs (AMD EPYC).", "r²SCAN single point with density of states (12 atoms, 135 k-points, 1,080-point k-mesh for the density of states, spin-polarised): 22 s on 16 vCPUs (AMD EPYC).", "r²SCAN+SOC single point with density of states (12 atoms, 135 k-points, 1,080-point k-mesh for the density of states): 66 s on 16 vCPUs (AMD EPYC).", "Together these used 17 vCPU-hours."]}}